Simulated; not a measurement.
{"formula": "SrPuO4", "space_group": "C2/m", "property": "Bader charges", "method": {"name": "r²SCAN+U (U = 1 eV on Pu), with Bader's analysis of the density", "program": "our DFT code", "known_error": "In our tests on over 100 crystals, our DFT code's and VASP's mean charges of an element differed by 0.01 e in the median, and by about 0.3 e at most, in perchlorates, where our DFT code's match a calculation with all the electrons."}, "notes": ["A Bader charge is not an oxidation state: in a salt it's usually smaller, and in an alloy it also counts how the atoms share the space.", "Our own script averages the atoms' charges, and gives any maximum of the density on a bond between two like atoms of a non-metal or metalloid to those atoms.", "The values leave out spin–orbit coupling.", "The remaining notes are on the crystal's structure and ground state.", "An order of f orbitals can distort a crystal far more here than it really does.", "r²SCAN+U can choose the wrong magnetic order, or give one to a crystal that really has none."], "caution": "The crystal's structure or ground state is in some doubt; see the notes after the results.", "values": {"mean_charges_e": {"Sr": 1.64, "Pu": 2.7, "O": -1.09}, "mean_basin_volumes_Å3": {"Sr": 15.7, "Pu": 13.6, "O": 13.1}}, "structure": {"cell": {"a": 7.056, "b": 3.838, "c": 6.482, "beta": 111.06}, "sites": [["Sr", "2a", 0, 0, 0], ["Pu", "2d", 0, 0.5, 0.5], ["O", "4i", 0.1385, 0, 0.4266], ["O", "4i", 0.3854, 0, 0.1789]], "relaxed_in": "r²SCAN+U (U = 1 eV on Pu)", "starting_structure": "a calculated one from the Materials Project"}, "ground_state": {"method": "r²SCAN+U", "program": "our DFT code", "energy_above_hull_meV_per_atom": 69, "magnetic_order": "ferromagnetic", "kind_of_order_is_decided_in_this_method": false}, "notes_on_the_results": {"notes": ["The remaining notes are on the crystal's structure and ground state.", "The crystal's relaxation began in space group R-3m with 6 atoms in the primitive cell, and didn't keep that symmetry.", "The crystal lies 69 meV per atom above another structure of this formula, one built by analogy with a form of BaNpO₄, in space group Pbcm.", "The ground state's moments on plutonium are the spins alone, without the orbital moments that spin–orbit coupling brings. The real moments on plutonium, and their order, may be quite different, or they may vanish.", "The magnetic order is undecided, since the lowest states are too close to rank with confidence.", "The gap depends on the order: in r²SCAN+U and on the same k-points, another state, with opposed spins and no net moment, has a gap that is 0.21 eV wider."]}, "run_times": {"this_property": ["Our DFT code, r²SCAN+U single point with Bader charges (6 atoms, 480 k-points, spin-polarised): 62 s on 4 vCPUs (AMD EPYC)."]}}